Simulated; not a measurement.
{"series": "The ions of TiCl2X2, in the gas", "what_changes": "the ligand X", "about": "These values are gathered from the members' own records, and the series may have further members that aren't given here. A pair of members is compared in the methods that have both. The methods disagree on it if two put it in opposite orders, each by more than any stated margin, and it's otherwise too close to tell if one is within that margin. Signs are counted likewise. A percentage is null where the mean size is within the margin. Agreement between methods doesn't show that they're right.", "quantities": [{"quantity": "the vertical ionisation energy, in eV", "methods_and_checks": ["Single points in PySCF, in a triple-zeta basis with diffuse functions (quadruple zeta for CCSD(T)), on ωB97X-D3(BJ) structures, with a shared spin–orbit shift and, unless the value is vertical, zero-point energy. A member may never have been made. The check that follows covers only the members that are marked as within it. On 24 measured vertical ionisation energies of transition metals' compounds (d⁰ and d¹⁰ halides and oxides, metallocenes and two carbonyls), ωB97M-V is off by a mean of 0.22 eV (2.3%), which passes the limit of 5% that was set beforehand, as do its trends."], "members": [{"member": "TiCp2Cl2 (X = Cp)", "ωB97M-V": 8.5, "PBE0-D3(BJ)": 8.18, "r²SCAN-D4": 8.0, "B2GP-PLYP-D3(BJ)": 8.37}, {"member": "TiH2Cl2 (X = H)", "ωB97M-V": 11.74, "PBE0-D3(BJ)": 11.44, "r²SCAN-D4": 11.26, "B2GP-PLYP-D3(BJ)": 11.54, "CCSD(T)": 11.53}, {"member": "TiF2Cl2 (X = F)", "note": "It's within the check.", "ωB97M-V": 12.25, "PBE0-D3(BJ)": 11.98, "r²SCAN-D4": 11.81, "B2GP-PLYP-D3(BJ)": 12.19, "CCSD(T)": 12.27}, {"member": "TiCl2Br2 (X = Br)", "note": "It's within the check.", "ωB97M-V": 10.87, "PBE0-D3(BJ)": 10.61, "r²SCAN-D4": 10.47, "B2GP-PLYP-D3(BJ)": 10.79, "CCSD(T)": 10.87}, {"member": "TiCl2(NH2)2 (X = NH2, amido)", "ωB97M-V": 9.96, "PBE0-D3(BJ)": 9.71, "r²SCAN-D4": 9.53, "B2GP-PLYP-D3(BJ)": 9.85, "CCSD(T)": 9.93}, {"member": "TiCl2(NMe2)2 (X = NMe2, dimethylamido)", "ωB97M-V": 8.64, "PBE0-D3(BJ)": 8.45, "r²SCAN-D4": 8.31, "B2GP-PLYP-D3(BJ)": 8.61}, {"member": "TiCl2(OH)2 (X = OH, hydroxo)", "ωB97M-V": 11.29, "PBE0-D3(BJ)": 10.97, "r²SCAN-D4": 10.75, "B2GP-PLYP-D3(BJ)": 11.17, "CCSD(T)": 11.29}, {"member": "TiCl2(OMe)2 (X = OMe, methoxo)", "ωB97M-V": 10.76, "PBE0-D3(BJ)": 10.31, "r²SCAN-D4": 9.96, "B2GP-PLYP-D3(BJ)": 10.79, "CCSD(T)": 10.8}], "agreement": {"margin": 0.05, "all methods": {"on_each_member's_sign": {"agree": 8, "disagree": 0}, "on_each_pair's_order": {"agree": 27, "disagree": 0, "too_close_to_tell": 1}}, "PBE0-D3(BJ) against ωB97M-V": {"on_each_member's_sign": {"agree": 8, "disagree": 0}, "on_each_pair's_order": {"agree": 28, "disagree": 0}, "mean_difference": -0.295, "mean_absolute_difference_as_percent_of_the_mean_size": 2.8, "mean_absolute_difference_in_changes_between_members_as_percent_of_their_mean_size": 5.2}, "r²SCAN-D4 against ωB97M-V": {"on_each_member's_sign": {"agree": 8, "disagree": 0}, "on_each_pair's_order": {"agree": 28, "disagree": 0}, "mean_difference": -0.49, "mean_absolute_difference_as_percent_of_the_mean_size": 4.7, "mean_absolute_difference_in_changes_between_members_as_percent_of_their_mean_size": 9.2}, "B2GP-PLYP-D3(BJ) against ωB97M-V": {"on_each_member's_sign": {"agree": 8, "disagree": 0}, "on_each_pair's_order": {"agree": 27, "disagree": 0, "too_close_to_tell": 1}, "mean_difference": -0.0875, "mean_absolute_difference_as_percent_of_the_mean_size": 0.9, "mean_absolute_difference_in_changes_between_members_as_percent_of_their_mean_size": 5.1}, "CCSD(T) against ωB97M-V": {"on_each_member's_sign": {"agree": 6, "disagree": 0}, "on_each_pair's_order": {"agree": 15, "disagree": 0}, "mean_difference": -0.03, "mean_absolute_difference_as_percent_of_the_mean_size": 0.4, "mean_absolute_difference_in_changes_between_members_as_percent_of_their_mean_size": 9.5}}}, {"quantity": "the adiabatic ionisation energy, in eV", "methods_and_checks": ["Single points in PySCF, in a triple-zeta basis with diffuse functions (quadruple zeta for CCSD(T)), on ωB97X-D3(BJ) structures, with a shared spin–orbit shift and, unless the value is vertical, zero-point energy. A member may never have been made. Each ion has the lowest form that any start reached. Other isomers weren't searched for, and may lie lower. The check that follows covers only the members that are marked as within it. On 23 measured adiabatic ionisation energies of transition metals' compounds (small oxides, carbonyls, Cp compounds and three monofluorides), ωB97M-V is off by a mean of 0.22 eV (2.9%), which passes the limit of 5% that was set beforehand, as do its trends."], "members": [{"member": "TiCp2Cl2 (X = Cp)", "ωB97M-V": 8.24, "PBE0-D3(BJ)": 7.97, "r²SCAN-D4": 7.82, "B2GP-PLYP-D3(BJ)": 8.18}, {"member": "TiH2Cl2 (X = H)", "note": "TiH2Cl2⁺ has 1 new H–H contact at a bonding distance (0.77 Å). So this value isn't comparable with an intact ion's.", "ωB97M-V": 7.83, "PBE0-D3(BJ)": 7.75, "r²SCAN-D4": 7.92, "B2GP-PLYP-D3(BJ)": 7.84, "CCSD(T)": 7.99}, {"member": "TiF2Cl2 (X = F)", "ωB97M-V": 11.59, "PBE0-D3(BJ)": 11.43, "r²SCAN-D4": 11.4, "B2GP-PLYP-D3(BJ)": 11.61, "CCSD(T)": 11.7}, {"member": "TiCl2Br2 (X = Br)", "ωB97M-V": 10.44, "PBE0-D3(BJ)": 10.31, "r²SCAN-D4": 10.32, "B2GP-PLYP-D3(BJ)": 10.45, "CCSD(T)": 10.53}, {"member": "TiCl2(NH2)2 (X = NH2, amido)", "note": "In the reference determinant of B2GP-PLYP-D3(BJ), TiCl2(NH2)2⁺ is a mixture of spins (⟨S²⟩ is 0.90, against 0.75 for a pure doublet), which makes B2GP-PLYP-D3(BJ) less sure.", "ωB97M-V": 9.2, "PBE0-D3(BJ)": 8.99, "r²SCAN-D4": 8.86, "B2GP-PLYP-D3(BJ)": 9.18, "CCSD(T)": 9.18}, {"member": "TiCl2(NMe2)2 (X = NMe2, dimethylamido)", "note": "In the reference determinant of B2GP-PLYP-D3(BJ), TiCl2(NMe2)2⁺ is a mixture of spins (⟨S²⟩ is 1.12, against 0.75 for a pure doublet), which makes B2GP-PLYP-D3(BJ) less sure.", "ωB97M-V": 7.91, "PBE0-D3(BJ)": 7.69, "r²SCAN-D4": 7.56, "B2GP-PLYP-D3(BJ)": 8.22}, {"member": "TiCl2(OH)2 (X = OH, hydroxo)", "ωB97M-V": 10.54, "PBE0-D3(BJ)": 10.39, "r²SCAN-D4": 10.38, "B2GP-PLYP-D3(BJ)": 10.52, "CCSD(T)": 10.63}, {"member": "TiCl2(OMe)2 (X = OMe, methoxo)", "ωB97M-V": 9.98, "PBE0-D3(BJ)": 9.82, "r²SCAN-D4": 9.69, "B2GP-PLYP-D3(BJ)": 10.01, "CCSD(T)": 10.12}], "agreement": {"margin": 0.05, "all methods": {"on_each_member's_sign": {"agree": 8, "disagree": 0}, "on_each_pair's_order": {"agree": 25, "disagree": 2, "too_close_to_tell": 1}}, "PBE0-D3(BJ) against ωB97M-V": {"on_each_member's_sign": {"agree": 8, "disagree": 0}, "on_each_pair's_order": {"agree": 27, "disagree": 1}, "mean_difference": -0.172, "mean_absolute_difference_as_percent_of_the_mean_size": 1.8, "mean_absolute_difference_in_changes_between_members_as_percent_of_their_mean_size": 4.2}, "r²SCAN-D4 against ωB97M-V": {"on_each_member's_sign": {"agree": 8, "disagree": 0}, "on_each_pair's_order": {"agree": 26, "disagree": 2}, "mean_difference": -0.222, "mean_absolute_difference_as_percent_of_the_mean_size": 2.6, "mean_absolute_difference_in_changes_between_members_as_percent_of_their_mean_size": 11.4}, "B2GP-PLYP-D3(BJ) against ωB97M-V": {"on_each_member's_sign": {"agree": 8, "disagree": 0}, "on_each_pair's_order": {"agree": 27, "disagree": 0, "too_close_to_tell": 1}, "mean_difference": 0.035, "mean_absolute_difference_as_percent_of_the_mean_size": 0.6, "mean_absolute_difference_in_changes_between_members_as_percent_of_their_mean_size": 6.3}, "CCSD(T) against ωB97M-V": {"on_each_member's_sign": {"agree": 6, "disagree": 0}, "on_each_pair's_order": {"agree": 15, "disagree": 0}, "mean_difference": 0.095, "mean_absolute_difference_as_percent_of_the_mean_size": 1.0, "mean_absolute_difference_in_changes_between_members_as_percent_of_their_mean_size": 4.6}}}, {"quantity": "the adiabatic electron affinity, in eV", "methods_and_checks": ["Single points in PySCF, in a triple-zeta basis with diffuse functions (quadruple zeta for CCSD(T)), on ωB97X-D3(BJ) structures, with a shared spin–orbit shift and, unless the value is vertical, zero-point energy. A member may never have been made. Each ion has the lowest form that any start reached. Other isomers weren't searched for, and may lie lower. The check that follows covers only the members that are marked as within it. On 36 measured adiabatic electron affinities of transition metals' compounds (mostly oxides and carbonyls, with only two halides), ωB97M-V is off by a mean of 0.20 eV (9.8%), which passes the limit of 12% that was set beforehand, as do its trends."], "members": [{"member": "TiCp2Cl2 (X = Cp)", "ωB97M-V": 2.09, "PBE0-D3(BJ)": 1.85, "r²SCAN-D4": 1.68, "B2GP-PLYP-D3(BJ)": 1.44}, {"member": "TiH2Cl2 (X = H)", "ωB97M-V": 2.43, "PBE0-D3(BJ)": 2.3, "r²SCAN-D4": 2.06, "B2GP-PLYP-D3(BJ)": 2.19, "CCSD(T)": 2.22}, {"member": "TiF2Cl2 (X = F)", "ωB97M-V": 2.67, "PBE0-D3(BJ)": 2.42, "r²SCAN-D4": 2.0, "B2GP-PLYP-D3(BJ)": 2.39, "CCSD(T)": 2.43}, {"member": "TiCl2Br2 (X = Br)", "note": "ωB97M-V is 0.43 eV from CCSD(T) for this value, so the main value is unsure. CCSD(T) is unsure, since its triples move it by 0.73 eV for this value.", "ωB97M-V": 3.21, "PBE0-D3(BJ)": 2.91, "r²SCAN-D4": 2.52, "B2GP-PLYP-D3(BJ)": 2.64, "CCSD(T)": 2.78}, {"member": "TiCl2(NH2)2 (X = NH2, amido)", "ωB97M-V": 1.76, "PBE0-D3(BJ)": 1.54, "r²SCAN-D4": 1.21, "B2GP-PLYP-D3(BJ)": 1.43, "CCSD(T)": 1.48}, {"member": "TiCl2(NMe2)2 (X = NMe2, dimethylamido)", "ωB97M-V": 1.64, "PBE0-D3(BJ)": 1.43, "r²SCAN-D4": 1.13, "B2GP-PLYP-D3(BJ)": 1.17}, {"member": "TiCl2(OH)2 (X = OH, hydroxo)", "ωB97M-V": 2.02, "PBE0-D3(BJ)": 1.79, "r²SCAN-D4": 1.44, "B2GP-PLYP-D3(BJ)": 1.71, "CCSD(T)": 1.76}, {"member": "TiCl2(OMe)2 (X = OMe, methoxo)", "note": "ωB97M-V is 0.36 eV from CCSD(T) for this value, so the main value is unsure.", "ωB97M-V": 1.83, "PBE0-D3(BJ)": 1.59, "r²SCAN-D4": 1.24, "B2GP-PLYP-D3(BJ)": 1.42, "CCSD(T)": 1.47}], "agreement": {"margin": 0.05, "all methods": {"on_each_member's_sign": {"agree": 8, "disagree": 0}, "on_each_pair's_order": {"agree": 23, "disagree": 2, "too_close_to_tell": 3}}, "PBE0-D3(BJ) against ωB97M-V": {"on_each_member's_sign": {"agree": 8, "disagree": 0}, "on_each_pair's_order": {"agree": 27, "disagree": 0, "too_close_to_tell": 1}, "mean_difference": -0.227, "mean_absolute_difference_as_percent_of_the_mean_size": 10.3, "mean_absolute_difference_in_changes_between_members_as_percent_of_their_mean_size": 8.4}, "r²SCAN-D4 against ωB97M-V": {"on_each_member's_sign": {"agree": 8, "disagree": 0}, "on_each_pair's_order": {"agree": 26, "disagree": 1, "too_close_to_tell": 1}, "mean_difference": -0.546, "mean_absolute_difference_as_percent_of_the_mean_size": 24.8, "mean_absolute_difference_in_changes_between_members_as_percent_of_their_mean_size": 21.9}, "B2GP-PLYP-D3(BJ) against ωB97M-V": {"on_each_member's_sign": {"agree": 8, "disagree": 0}, "on_each_pair's_order": {"agree": 24, "disagree": 1, "too_close_to_tell": 3}, "mean_difference": -0.407, "mean_absolute_difference_as_percent_of_the_mean_size": 18.5, "mean_absolute_difference_in_changes_between_members_as_percent_of_their_mean_size": 28.0}, "CCSD(T) against ωB97M-V": {"on_each_member's_sign": {"agree": 6, "disagree": 0}, "on_each_pair's_order": {"agree": 14, "disagree": 0, "too_close_to_tell": 1}, "mean_difference": -0.297, "mean_absolute_difference_as_percent_of_the_mean_size": 12.8, "mean_absolute_difference_in_changes_between_members_as_percent_of_their_mean_size": 14.5}}}, {"quantity": "the peak of the total cross section for ionisation by electrons, in Å²", "methods_and_checks": ["The binary-encounter-Bethe (BEB) model, on PySCF's Hartree–Fock orbitals with its threshold moved to DFT's ionisation energy, or on G₀W₀'s levels from ωB97X-D3(BJ). Both have core potentials beyond Ne. On 1 measured peak cross section of a transition metal's compound, BEB on Hartree–Fock's levels is off by 0.30 Å² (2.0%), but that is too few to judge."], "members": [{"member": "TiCp2Cl2 (X = Cp)", "BEB on Hartree–Fock's levels": 30.3, "BEB on G₀W₀'s levels": 35.1}, {"member": "TiH2Cl2 (X = H)", "BEB on Hartree–Fock's levels": 9.98, "BEB on G₀W₀'s levels": 11.1}, {"member": "TiF2Cl2 (X = F)", "BEB on Hartree–Fock's levels": 10.0, "BEB on G₀W₀'s levels": 11.7}, {"member": "TiCl2Br2 (X = Br)", "BEB on Hartree–Fock's levels": 15.9, "BEB on G₀W₀'s levels": 18.2}, {"member": "TiCl2(NH2)2 (X = NH2, amido)", "BEB on Hartree–Fock's levels": 14.2, "BEB on G₀W₀'s levels": 16.3}, {"member": "TiCl2(NMe2)2 (X = NMe2, dimethylamido)", "BEB on Hartree–Fock's levels": 24.1, "BEB on G₀W₀'s levels": 27.7}, {"member": "TiCl2(OH)2 (X = OH, hydroxo)", "BEB on Hartree–Fock's levels": 12.3, "BEB on G₀W₀'s levels": 14.3}, {"member": "TiCl2(OMe)2 (X = OMe, methoxo)", "BEB on Hartree–Fock's levels": 17.0, "BEB on G₀W₀'s levels": 19.8}], "agreement": {"BEB on G₀W₀'s levels against BEB on Hartree–Fock's levels": {"on_each_member's_sign": {"agree": 8, "disagree": 0}, "on_each_pair's_order": {"agree": 28, "disagree": 0}, "mean_difference": 2.55, "mean_absolute_difference_as_percent_of_the_mean_size": 15.3, "mean_absolute_difference_in_changes_between_members_as_percent_of_their_mean_size": 16.6}}}, {"quantity": "the mean static electronic polarisability, in Å³", "methods_and_checks": ["ωB97M-V without its VV10 term, in PySCF, with all electrons in x2c-TZVPPall and diffuse functions. The polarisability is the electronic part alone, from the dipole in small static fields. The check that follows covers only the members that are marked as within it. On 16 measured polarisabilities (of hydrides, halides, three metallocenes and OsO4), ωB97M-V is off by a mean of 0.31 Å³ (3.6%), which passes the limit of 6% that was set beforehand, as do its trends."], "members": [{"member": "TiCp2Cl2 (X = Cp)", "ωB97M-V": 24.6}, {"member": "TiH2Cl2 (X = H)", "ωB97M-V": 10.2}, {"member": "TiF2Cl2 (X = F)", "ωB97M-V": 9.36}, {"member": "TiCl2Br2 (X = Br)", "ωB97M-V": 16.2}, {"member": "TiCl2(NH2)2 (X = NH2, amido)", "ωB97M-V": 12.7}, {"member": "TiCl2(NMe2)2 (X = NMe2, dimethylamido)", "ωB97M-V": 20.6}, {"member": "TiCl2(OH)2 (X = OH, hydroxo)", "ωB97M-V": 11.0}, {"member": "TiCl2(OMe)2 (X = OMe, methoxo)", "ωB97M-V": 15.3}]}]}